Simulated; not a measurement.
{"material": "amorphous SiO₂/largely crystalline HfO₂ with an oxide layer of 75% Sn and 25% Li", "family": "dipole layers between amorphous silica and largely crystalline hafnia", "design": {"dopant": "Sn", "codopant": "Li", "share": 25}, "added_cations_1e14_per_cm2": {"Li": 1.81, "Sn": 5.44}, "method": "Learned potentials made this structure. NEP89 quenched the two films, and PET-MAD relaxed them, and then, with every mass set to 25 u, melted the middle of the stack at 5000 K, held it at 3200 K for 4.5 ps, cooled it to 1400 K in 9 ps and then to 100 K, and relaxed it. r²SCAN at 500 eV (PAW, Γ point, dipole correction) then relaxed it for up to 12 steps, towards 0.12 eV/Å. Atoms tagged 0 stayed where the potentials put them, and those tagged 2 moved as one body. The undoped stacks' and crystalline oxides' values were calculated beforehand in the DFT code, with the same PAW files. A threshold shift is the vacuum step of a blank, which is the same stack with a layer of HfO₂, less this stack's.", "check_against_measurements": "This method missed its check: for six elements, differences between mean shifts were 0.32 V off, where 0.25 was allowed and predicting no change gives 0.44. That supports a large change's direction, and not its size. The other quantities are unchecked. No measured shift was compared for Li. No measured shift was compared for Sn.", "limits": "There is no silicon channel, gate metal or fixed charge, and the layer was put at the interface by hand. The potentials have no explicit long-range electrostatics. PET-MAD's energies favour large dipoles more than r²SCAN's do, so it probably exaggerates differences between layers. The slab's free faces can set its gap. The melt's height is fixed by an assumed volume for each oxide, which the added thickness mostly repeats.", "note": "This is one small glass. Its step scatters from glass to glass by 0.6 to 1.2 V, depending on the layer, so only the mean of many is a prediction. A state's shares are as the DFT code divides it among the atoms, and another division would give other shares.", "zero_of_the_shifts": "The blank only adds HfO₂ to HfO₂, which should shift nothing, yet its vacuum step lies 0.26 ± 0.05 V from that of the stack with no layer, for an unknown cause. So the zero of these shifts is unsure by about that much, and those from the blank were mostly more negative than the measured ones.", "threshold_shift_of_all_cells_V": {"mean": -0.307, "standard_error": 0.076, "cells": 122, "mean_from_the_stack_with_no_layer": -0.059}, "r2SCAN": {"vacuum_step_hafnia_less_silica_eV": -1.734, "slab_gap_eV": 1.247, "highest_filled_state_shares": {"Si": 0.04, "O": 0.94, "Hf": 0.0, "Li": 0.02, "Sn": 0.0}, "lowest_empty_state_shares": {"Si": 0.01, "O": 0.53, "Hf": 0.04, "Li": 0.0, "Sn": 0.42}, "threshold_shift_V": 0.338, "largest_force_left_eV_per_angstrom": 0.177, "dopants": {"Li": {"effective_coordination_number": 2.13, "oxygen_bond_angstrom": 1.87, "share_of_its_oxygens_on_Si": 0.67, "share_of_its_oxygens_on_Hf": 0.0}, "Sn": {"effective_coordination_number": 5.29, "oxygen_bond_angstrom": 2.047, "share_of_its_oxygens_on_Si": 0.21, "share_of_its_oxygens_on_Hf": 0.71}}, "Si_O_Si_bridges": 43, "oxygens_on_one_Si": 10, "O_O_bonds": 0}, "structure_from_the_learned_potentials": {"cell_angstrom": [10.5, 10.5, 29.0], "elements": "Si O O Si O O O O O O O O O O Si O O O O Si O Si O Si O O O Si O O Si O Si Si O O O O O Si O O Si Si Si Si Si O O O O O O Si Si O O O Si Si Si Si O O O O O O Si Si O O O O Hf O O Hf Hf O O Hf O O O O O Hf Hf O O Hf Hf O O Hf O O O O O Hf O O O Hf Hf Hf O O Hf O O O Hf O O O O O O O O Hf O Hf Hf Hf Hf O O O O O O O O Hf Hf Hf Hf O O O Li O O Li Sn O Sn O O O Sn O O O Sn O Sn O O Sn O", "tags": "100111110011010010000000101011011001100100010100000110010011110011111001221221222221111112221121211121212221121212221122112211212111221212221111111111111111111111111", "positions_angstrom": [[5.546, 5.16, 10.084], [6.033, 1.217, 6.507], [3.886, 8.082, 8.823], [4.597, 2.635, 11.024], [0.813, 1.048, 12.744], [0.89, 6.388, 12.064], [10.205, 0.271, 10.228], [6.982, 4.534, 10.542], [4.447, 2.524, 8.234], [1.002, 2.716, 5.47], [9.897, 4.304, 12.552], [8.202, 2.112, 11.468], [8.086, 0.843, 8.193], [1.452, 7.798, 9.917], [3.244, 1.565, 8.763], [6.092, 9.52, 8.039], [0.864, 1.474, 17.937], [9.304, 9.105, 8.242], [6.905, 5.936, 6.236], [1.547, 9.244, 6.074], [5.449, 5.414, 8.486], [9.769, 4.477, 8.703], [0.288, 3.91, 7.602], [2.596, 6.413, 6.197], [6.483, 0.17, 12.582], [10.462, 9.365, 5.795], [7.85, 9.673, 10.349], [6.982, 0.121, 7.209], [5.375, 6.568, 10.846], [4.472, 5.797, 13.261], [2.14, 1.703, 6.085], [3.75, 1.555, 17.746], [4.577, 6.992, 12.212], [4.805, 9.402, 9.01], [7.857, 9.764, 6.141], [8.714, 3.26, 9.207], [3.153, 7.684, 11.894], [8.753, 5.523, 8.012], [1.642, 5.239, 5.599], [1.013, 1.303, 14.373], [5.622, 3.816, 6.334], [9.032, 7.354, 6.178], [8.516, 5.862, 6.448], [7.891, 0.905, 12.526], [4.952, 2.414, 6.683], [0.019, 10.45, 11.835], [9.152, 8.893, 6.606], [4.192, 6.049, 6.177], [2.104, 0.169, 5.533], [2.278, 7.878, 5.492], [9.487, 4.816, 5.588], [3.266, 1.896, 10.353], [0.836, 9.065, 12.042], [5.515, 5.344, 6.85], [2.284, 7.912, 8.574], [5.086, 9.575, 10.587], [2.138, 6.531, 7.752], [2.01, 1.713, 7.721], [8.86, 10.283, 9.318], [1.582, 7.734, 11.53], [10.027, 5.612, 11.578], [7.504, 2.992, 10.281], [3.814, 0.082, 8.601], [1.738, 9.137, 7.677], [10.409, 5.082, 10.045], [9.096, 10.351, 12.625], [4.374, 4.2, 10.619], [6.032, 2.219, 10.249], [5.275, 9.684, 12.186], [0.465, 4.179, 6.012], [3.65, 2.209, 5.735], [4.03, 10.28, 13.005], [7.322, 10.228, 23.464], [2.074, 3.217, 23.481], [7.523, 8.543, 19.342], [2.074, 10.222, 23.469], [4.517, 6.714, 23.53], [2.339, 1.375, 19.306], [5.946, 3.217, 21.989], [9.761, 3.221, 23.527], [7.321, 3.224, 23.457], [0.701, 10.222, 21.997], [9.763, 6.724, 23.521], [3.41, 3.182, 19.591], [5.821, 0.546, 15.549], [0.998, 4.981, 17.937], [6.162, 3.24, 19.788], [4.867, 3.185, 18.092], [7.598, 4.971, 19.405], [2.074, 6.724, 23.479], [4.517, 3.212, 23.525], [0.703, 3.224, 22.006], [10.103, 6.687, 18.322], [6.318, 1.445, 17.825], [10.086, 4.972, 21.712], [4.795, 10.241, 17.418], [2.11, 8.47, 21.517], [8.897, 1.707, 17.778], [3.624, 8.294, 17.376], [8.769, 10.252, 19.364], [7.358, 8.472, 21.512], [4.32, 1.283, 14.273], [10.085, 8.473, 21.706], [7.988, 3.344, 15.941], [2.113, 4.974, 21.524], [8.616, 8.472, 23.094], [3.366, 1.465, 23.102], [2.401, 4.979, 19.37], [6.168, 6.693, 19.753], [7.36, 4.98, 21.508], [7.57, 1.439, 19.431], [4.517, 10.214, 23.528], [8.699, 6.704, 19.761], [9.763, 10.222, 23.52], [8.613, 1.472, 23.091], [7.357, 1.473, 21.506], [5.601, 8.169, 12.741], [5.139, 6.31, 15.909], [10.085, 1.475, 21.707], [4.83, 1.465, 21.706], [1.032, 10.156, 19.87], [7.644, 5.157, 14.18], [4.835, 4.968, 21.714], [3.366, 8.464, 23.103], [0.929, 3.241, 19.89], [4.926, 6.796, 18.017], [8.613, 4.972, 23.094], [9.947, 10.271, 17.677], [5.947, 10.218, 21.995], [8.732, 3.244, 19.73], [3.432, 6.847, 19.503], [6.378, 4.965, 17.755], [2.11, 1.477, 21.518], [4.834, 8.466, 21.712], [1.017, 8.625, 17.599], [7.323, 6.723, 23.473], [9.043, 5.012, 17.901], [0.704, 6.723, 22.002], [5.952, 6.718, 22.0], [3.369, 4.965, 23.108], [10.197, 3.256, 18.302], [6.322, 10.25, 19.926], [6.115, 8.589, 17.866], [9.01, 8.293, 17.851], [8.062, 7.899, 10.582], [0.867, 10.412, 15.294], [8.779, 6.592, 11.614], [7.509, 6.551, 12.916], [2.182, 8.935, 15.89], [4.703, 2.415, 12.608], [7.563, 1.358, 16.042], [3.522, 10.123, 19.186], [3.64, 10.238, 15.759], [2.494, 1.92, 14.555], [3.342, 5.613, 14.964], [5.089, 3.277, 15.891], [3.829, 4.974, 17.898], [2.158, 7.265, 14.913], [6.43, 4.735, 15.703], [7.869, 1.828, 13.911], [2.284, 8.535, 19.372], [0.932, 6.843, 19.836], [8.708, 10.285, 16.162], [8.965, 3.557, 14.09], [10.418, 2.42, 14.899]]}, "structure_after_r2SCAN": {"cell_angstrom": [10.5, 10.5, 29.0], "elements": "Si O O Si O O O O O O O O O O Si O O O O Si O Si O Si O O O Si O O Si O Si Si O O O O O Si O O Si Si Si Si Si O O O O O O Si Si O O O Si Si Si Si O O O O O O Si Si O O O O Hf O O Hf Hf O O Hf O O O O O Hf Hf O O Hf Hf O O Hf O O O O O Hf O O O Hf Hf Hf O O Hf O O O Hf O O O O O O O O Hf O Hf Hf Hf Hf O O O O O O O O Hf Hf Hf Hf O O O Li O O Li Sn O Sn O O O Sn O O O Sn O Sn O O Sn O", "tags": "100111110011010010000000101011011001100100010100000110010011110011111001221221222221111112221121211121212221121212221122112211212111221212221111111111111111111111111", "positions_angstrom": [[5.522, 5.213, 10.081], [6.033, 1.217, 6.507], [3.886, 8.082, 8.823], [4.598, 2.715, 10.878], [0.757, 1.239, 12.64], [0.846, 6.518, 12.066], [10.183, 0.331, 10.206], [6.943, 4.563, 10.57], [4.447, 2.524, 8.234], [1.002, 2.716, 5.47], [9.826, 4.403, 12.252], [8.19, 2.102, 11.338], [8.086, 0.843, 8.193], [1.443, 7.88, 9.924], [3.244, 1.565, 8.763], [6.092, 9.52, 8.039], [0.93, 2.099, 17.636], [9.304, 9.105, 8.242], [6.905, 5.936, 6.236], [1.547, 9.244, 6.074], [5.449, 5.414, 8.486], [9.769, 4.477, 8.703], [0.288, 3.91, 7.602], [2.596, 6.413, 6.197], [6.482, 0.26, 12.621], [10.462, 9.365, 5.795], [7.89, 9.61, 10.338], [6.982, 0.121, 7.209], [5.324, 6.572, 10.928], [4.349, 5.929, 13.371], [2.14, 1.703, 6.085], [3.804, 2.228, 17.443], [4.529, 7.078, 12.251], [4.805, 9.402, 9.01], [7.857, 9.764, 6.141], [8.712, 3.302, 9.199], [3.125, 7.793, 11.928], [8.753, 5.523, 8.012], [1.642, 5.239, 5.599], [0.97, 1.655, 14.216], [5.622, 3.816, 6.334], [9.032, 7.354, 6.178], [8.516, 5.862, 6.448], [7.881, 1.027, 12.501], [4.952, 2.414, 6.683], [-0.017, 10.563, 11.807], [9.152, 8.893, 6.606], [4.192, 6.049, 6.177], [2.104, 0.169, 5.533], [2.278, 7.878, 5.492], [9.487, 4.816, 5.588], [3.26, 1.911, 10.347], [0.847, 9.206, 12.068], [5.515, 5.344, 6.85], [2.284, 7.912, 8.574], [5.148, 9.591, 10.569], [2.138, 6.531, 7.752], [2.01, 1.713, 7.721], [8.848, 10.308, 9.314], [1.559, 7.857, 11.53], [10.06, 5.764, 11.373], [7.48, 3.043, 10.226], [3.814, 0.082, 8.601], [1.738, 9.137, 7.677], [10.544, 5.154, 9.928], [9.084, 10.476, 12.652], [4.303, 4.265, 10.519], [6.025, 2.269, 10.135], [5.307, 9.748, 12.149], [0.465, 4.179, 6.012], [3.65, 2.209, 5.735], [3.998, 10.367, 12.866], [7.471, 10.885, 23.159], [2.223, 3.874, 23.176], [7.675, 9.213, 19.066], [2.223, 10.878, 23.164], [4.667, 7.37, 23.225], [2.396, 2.039, 19.01], [6.096, 3.874, 21.685], [9.911, 3.877, 23.222], [7.471, 3.881, 23.152], [0.85, 10.879, 21.692], [9.912, 7.381, 23.216], [3.566, 3.958, 19.232], [5.716, 1.227, 15.364], [1.035, 5.594, 17.619], [6.295, 3.888, 19.481], [4.96, 3.839, 17.809], [7.74, 5.594, 19.13], [2.223, 7.381, 23.175], [4.667, 3.868, 23.22], [0.853, 3.88, 21.701], [10.186, 7.31, 18.009], [6.353, 2.137, 17.559], [10.236, 5.628, 21.407], [4.811, 10.865, 17.218], [2.259, 9.126, 21.212], [8.962, 2.312, 17.417], [3.649, 8.876, 17.278], [8.911, 10.896, 19.036], [7.508, 9.128, 21.207], [4.225, 1.464, 13.984], [10.234, 9.13, 21.401], [7.894, 3.856, 15.645], [2.262, 5.631, 21.219], [8.766, 9.129, 22.789], [3.515, 2.121, 22.798], [2.441, 5.662, 19.066], [6.35, 7.359, 19.484], [7.509, 5.636, 21.203], [7.694, 2.071, 19.136], [4.666, 10.871, 23.223], [8.861, 7.318, 19.475], [9.912, 10.879, 23.215], [8.762, 2.129, 22.786], [7.506, 2.129, 21.201], [5.58, 8.244, 12.767], [5.455, 7.135, 15.727], [10.235, 2.132, 21.402], [4.979, 2.122, 21.401], [1.189, 10.803, 19.554], [7.856, 5.737, 13.934], [4.985, 5.625, 21.41], [3.515, 9.12, 22.798], [1.077, 3.874, 19.547], [5.101, 7.485, 17.864], [8.763, 5.628, 22.79], [10.024, 10.857, 17.274], [6.097, 10.874, 21.69], [8.88, 3.877, 19.401], [3.612, 7.412, 19.321], [6.398, 5.604, 17.549], [2.259, 2.133, 21.213], [4.983, 9.122, 21.407], [1.057, 9.12, 17.383], [7.472, 7.38, 23.169], [9.063, 5.649, 17.508], [0.853, 7.379, 21.698], [6.102, 7.375, 21.695], [3.518, 5.622, 22.803], [10.293, 3.866, 17.961], [6.46, 10.915, 19.604], [6.169, 9.26, 17.637], [9.067, 8.897, 17.538], [8.365, 7.872, 9.903], [0.853, 10.792, 15.237], [8.841, 6.759, 11.252], [7.613, 7.113, 12.54], [2.233, 9.275, 15.741], [4.793, 2.58, 12.461], [7.538, 1.874, 15.82], [3.632, 10.793, 18.945], [3.621, 10.623, 15.575], [2.458, 2.262, 14.327], [3.766, 6.089, 15.26], [4.982, 4.38, 15.596], [3.742, 5.752, 17.361], [2.313, 7.426, 15.046], [6.709, 5.503, 15.514], [7.865, 2.144, 13.748], [2.421, 9.146, 19.124], [1.084, 7.449, 19.514], [8.638, 10.793, 15.904], [8.934, 3.91, 13.858], [10.393, 2.799, 14.717]]}, "run_times": ["melt and quench of 2 cells with the learned potential PET-MAD, 64 runs (165 atoms): 2,043 to 7,352 s each on 4 vCPUs (AMD EPYC, Intel Xeon).", "r²SCAN relaxation, 126 runs (165 atoms): 115 to 735 s each on 16 vCPUs (AMD EPYC, Intel Xeon).", "HSE06 single point, 3 runs (165 atoms): 440 to 572 s each on 16 vCPUs (AMD EPYC)."]}